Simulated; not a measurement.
{"formula": "Zr3Ti2Ni3", "space_group": "P6_3/mcm", "property": "magnetic moments under pressure", "method": {"name": "r²SCAN, from cells of slightly less and more volume with the shape and atoms relaxed, at 0 K", "program": "dft", "known_error": "In our tests of r²SCAN on three strongly magnetic metals, the net moment's fall with pressure was within 12% of the measured one in two of them, but three times too small in YFe₂, and in 29 crystals whose d ln m/d ln V was 1 or more, another meta-GGA found no magnetic order in half, and typically differed by a factor of two in the rest."}, "caution": "The crystal's structure or ground state is in some doubt; see the notes after the results.", "structure": {"cell": {"a": 7.861, "c": 4.949}, "sites": [["Zr", "6g", 0.2565, 0, 0.25], ["Ti", "4d", "1/3", "2/3", 0], ["Ni", "6g", 0.5889, 0, 0.25]], "relaxed_in": "r²SCAN", "starting_structure": "a guess, made by putting other elements into another crystal's structure, and relaxing or resizing it with learned potentials"}, "values": {"log_moment_slope_with_log_volume": 2.71, "hydrostatic_bulk_modulus_GPa": 135}, "ground_state": {"method": "r²SCAN", "program": "dft", "energy_above_hull_meV_per_atom": 24, "magnetic_order": "antiferromagnetic"}, "notes_on_the_results": {"notes": ["With 2% less and more volume (steps of 0.02 in ln V), and the shape and atoms relaxed, in the same magnetic order, the pressure changes by +2.81 and −2.59 GPa, which is a bulk modulus of 135 GPa. Each 1% of volume changes a by 0.32% and c by 0.37%.", "The integral of the spin density's size, which is 0.11 μB per atom, changes by −5.41% when squeezed and by +5.42% when stretched, so d ln m/d ln V is 2.71.", "The remaining notes are on the crystal's structure and ground state.", "DFT often gives a metal weak moments that the real one lacks, so this one's may not be real."]}, "run_times": {"this_property": ["r²SCAN relaxation in a fixed cell, 5 runs (32 atoms, 245 k-points, spin-polarised): from 2.3 min (1 step) to 4.9 min (3 steps) on 16 vCPUs (Intel Xeon), summing to 18 min."]}}